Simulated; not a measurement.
{"formula": "La3RuAl", "space_group": "P-1", "property": "Mössbauer parameters", "of": {"nucleus": "99Ru"}, "method": {"name": "r²SCAN", "program": "dft", "known_error": "In our tests its isomer shifts missed 11 measured ones by 0.06 mm/s on average, of a range of 1.9."}, "notes": ["The parameters are for atoms at rest. Velocities are for the γ ray of 89.4 keV. The coupling is eQVzz, for the excited level's tabulated quadrupole moment Q of +231 mb (Stone, IAEA, INDC(NDS)-0833, 2021).", "The isomer shift is against Ru metal, from the density at the nucleus by a straight line that is fitted to the measured shifts of 11 sites. Four of those are complex ions, which we calculated in salts of our own choice. We haven't compared this nucleus's calculated couplings with measured ones.", "The remaining notes are on the crystal's structure and ground state.", "The crystal's structure is within 0.1 Å of space group C2/m."], "structure": {"cell": {"a": 5.498, "b": 6.457, "c": 9.6, "alpha": 108.91, "beta": 90.11, "gamma": 115.07}, "sites": [["La", "2i", 0.1181, 0.2369, 0.2529], ["La", "2i", 0.1468, 0.2928, 0.6374], ["La", "2i", 0.3723, 0.7458, 0.0737], ["Ru", "2i", 0.0999, 0.197, 0.9339], ["Al", "2i", 0.413, 0.8264, 0.5595]], "relaxed_in": "r²SCAN", "starting_structure": "a calculated one from the Alexandria database"}, "values": {"sites": {"Ru": {"isomer_shift_mm_per_s": 0.06, "quadrupole_coupling_mm_per_s": -0.92, "Vzz_1e21_V_per_m2": -11.9, "asymmetry": 0.7, "Vzz_axis": "at 77° to its shortest bond (to La)"}}}, "ground_state": {"method": "r²SCAN", "program": "dft", "energy_above_hull_meV_per_atom": 89, "magnetic_order": "none"}, "notes_on_the_results": {"notes": ["By Löwdin's projections, Ru's d orbitals hold 7.53 electrons, and dxy + dx²−y² − (dxz + dyz)/2 − dz² is 0.00, with z along the axis of Vzz. These counts move charge from anions to cations, so they compare only between sites with like neighbours, and to about 0.03 electron. A positive imbalance makes Vzz more positive, but uneven p orbitals, which aren't counted, often outweigh it."]}, "run_times": {"this_property": ["r²SCAN single point with electric field gradients, 2 runs (10 atoms): 55 s (720 k-points) and 98 s (1,456 k-points) on 16 vCPUs (Intel Xeon).", "r²SCAN single point (10 atoms, 336 k-points): 27 s on 16 vCPUs (AMD EPYC).", "Together these used 48 vCPU-minutes."]}}